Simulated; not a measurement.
{"formula": "ZnWO4", "space_group": "P2/c", "property": "the gap and the moments in a hybrid functional", "method": {"name": "a hybrid functional, starting from the crystal as relaxed in r²SCAN", "program": "dft", "settings": {"hybrid": "r2SCAN0"}, "run_in": "r²SCAN0", "as_run": ["The DFT code calculated the crystal as relaxed in r²SCAN, with no atom moved, in r²SCAN0, which has 25% exact exchange at every range, with the rest of exchange and correlation from r²SCAN."], "in_general": "Bands and any moments are made self-consistent in the hybrid from the ground state's magnetic order, with atoms held and without spin–orbit coupling. The less a crystal screens, the more exact exchange it needs. In our tests against 125 nonmagnetic solids' measured gaps, HSE06 was mostly nearer where PBE0 gave under 5 eV, which averaged 0.5 too wide. PBE0 was nearer above. Beyond 6.5 eV both fell short. The DFT code gives the levels and the moments, and our own scripts find the band edges among them."}, "notes": ["The DFT code calculated the crystal as relaxed in r²SCAN, with no atom moved, in r²SCAN0, which has 25% exact exchange at every range, with the rest of exchange and correlation from r²SCAN."], "values": {"band_gap_by_r²SCAN0_in_eV": 5.45}, "structure": {"cell": {"a": 4.675, "b": 5.725, "c": 4.912, "beta": 90.57}, "sites": [["Zn", "2e", 0, 0.1797, 0.25], ["W", "2f", 0.5, 0.683, 0.25], ["O", "4g", 0.2438, 0.124, 0.5969], ["O", "4g", 0.2832, 0.394, 0.0635]], "relaxed_in": "r²SCAN", "starting_structure": "a measured one from the Crystallography Open Database"}, "notes_on_the_results": {"notes": ["Band gap (r²SCAN0): 5.45 eV, indirect, from a point near k = (0.01, 0.17, 0.28) to the zone-boundary point k = (0, 0.5, 0). The least direct gap is 5.49 eV, at the zone-boundary point k = (0, 0.5, 0). r²SCAN's own gap is 3.29 eV, and its least direct gap is 3.34 eV. Here k is in the reciprocal axes of the conventional cell."]}, "run_times": {"this_calculation": ["r²SCAN0 single point with band energies (12 atoms, 48 k-points, bands at 8 k-points): 84 s on 16 vCPUs (AMD EPYC)."]}}